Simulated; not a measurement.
{"formula": "Ca2AgWO6", "space_group": "P1", "property": "altermagnetism and spin splitting", "method": {"name": "r²SCAN", "program": "dft", "known_error": "Its classing of a given order agreed with a second analysis for all 137 antiferromagnets in our tests, so it is as sure as the calculated order and structure."}, "notes": ["The values leave out spin–orbit coupling.", "The remaining notes are on the crystal's structure and ground state.", "r²SCAN can choose the wrong magnetic order, or give one to a crystal that really has none."], "caution": "The crystal's structure or ground state is in some doubt; see the notes after the results.", "values": {"is_altermagnet": false, "largest_spin_moment_within_a_sphere_μB": 0.4}, "structure": {"cell": {"a": 5.46, "b": 5.65, "c": 5.755, "alpha": 118, "beta": 118.6, "gamma": 90.07}, "sites": [["Ag", "1a", 0, 0, 0], ["Ca", "1a", 0.2634, 0.822, 0.5456], ["Ca", "1a", 0.7697, 0.3271, 0.5391], ["W", "1a", 0.4893, 0.479, 0.9805], ["O", "1a", 0.1302, 0.196, 0.8239], ["O", "1a", 0.236, 0.6857, 0.8613], ["O", "1a", 0.3808, 0.2267, 0.556], ["O", "1a", 0.5707, 0.6442, 0.3855], ["O", "1a", 0.695, 0.2116, 0.0655], ["O", "1a", 0.8194, 0.6913, 0.0699]], "relaxed_in": "r²SCAN", "starting_structure": "a calculated one from the Materials Project"}, "ground_state": {"method": "r²SCAN", "program": "dft", "energy_above_hull_meV_per_atom": 101, "magnetic_order": "antiferromagnetic"}, "notes_on_the_results": {"notes": ["In the calculated order, spins are parallel out to 5.46 Å, and opposed in all of the Ag–Ag pairs at 5.65 Å and in all at 5.73 Å. The real crystal's pattern can be another.", "It isn't an altermagnet, since a translation takes one spin's atoms to the other's, which makes the two spins' bands the same at every k-point. None of the orders that were searched is one.", "The remaining notes are on the crystal's structure and ground state.", "Another structure of this formula, one from the Materials Project in space group P2_1/c, lies 24 meV per atom below the crystal.", "Without a U, the gap in r²SCAN of a compound with moments on an open d shell can be several times too narrow."]}}